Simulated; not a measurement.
{"formula": "ZrMn6Ga2Sn4", "space_group": "P6/mmm", "property": "magnetic ground state among collinear orders", "method": {"name": "r²SCAN", "program": "dft", "known_error": "On metals of V to Ni other than oxides and halides in our tests, it told rightly whether a magnet has a net moment or is an antiferromagnet in 82 of 96, made strong magnets' net moments 14% too large on average, and gave moments to 13 of 22 that have no magnetic order. Its competing phases and elements may have used any of our builds. Put on one zero, their energies agreed within 0.13 meV per atom in nine of ten, but about one magnetic run in fifty ended in another state."}, "notes": ["The moments are spins alone, and a site's is that within a sphere whose radius is about 0.4 of its atom's shortest bond.", "A label such as Sn2 counts that element's sites, in the structure's order.", "The values with spin–orbit coupling rest on a further run, with no atom moved and the spins started along c. All the others leave it out.", "r²SCAN puts grey tin, the reference for Sn, about 0.1 eV per atom too far below white tin, the metal (against the real difference in Mehl et al., arXiv:2010.07168). So a metal's formation energy can be about 0.1 eV too high for each Sn atom, as our fit to measured intermetallics also finds, with a wide scatter. That changes its energy above the hull only where elemental Sn is a competing phase.", "Plain r²SCAN's moments in the antiferromagnetic metals that we tested were about right where the measured ones are large, but 1 to 2 μB too high where those are about 2 μB or less. Plain r²SCAN also gives moments, small or large, to many metals that have no magnetic order.", "r²SCAN's large moments on Mn made several metals' volumes over 5% too large in our tests."], "caution": "Some of these results are doubtful; see the notes after them.", "values": {"magnetic_order": "antiferromagnetic", "kind_of_order_is_decided_in_this_method": true, "net_moment_μB_per_formula_unit": 0.0, "site_moments_μB": {"Mn": [3.63, -3.63], "Ga": [0.14, -0.14], "Sn2": [0.13, -0.13]}, "with_spin_orbit": {"sizes_of_spin_moments_μB": {"Mn": 3.65}}, "without_it_on_the_same_k_points": {"sizes_of_spin_moments_μB": {"Mn": 3.66}}, "list_of_orders": [{"order": "the ground state's order (spins opposed in none of the Mn–Mn pairs at 2.76 Å, none at 4.31 Å and all at 4.58 Å)", "energy_meV_per_magnetic_atom": -14.5}, {"order": "parallel spins", "energy_meV_per_magnetic_atom": 0}, {"order": "spins opposed in none of the Mn–Mn pairs at 2.76 Å, all at 4.31 Å and all at 4.58 Å", "energy_meV_per_magnetic_atom": 5.7}, {"order": "spins opposed in 2/3 of the Mn–Mn pairs at 2.76 Å, none at 4.31 Å and all at 4.58 Å", "energy_meV_per_magnetic_atom": 19.0}]}, "structure": {"cell": {"a": 5.509, "c": 8.884}, "sites": [["Zr", "1a", 0, 0, 0], ["Mn", "6i", 0.5, 0, 0.2562], ["Ga", "2d", "1/3", "2/3", 0.5], ["Sn", "2c", "1/3", "2/3", 0], ["Sn", "2e", 0, 0, 0.3354]], "relaxed_in": "r²SCAN", "starting_structure": "a calculated one from the Materials Project"}, "ground_state": {"method": "r²SCAN", "program": "dft", "energy_above_hull_meV_per_atom": 50}, "notes_on_the_results": {"notes": ["By their coarse meshes of k-points, the list's energies can be several meV off.", "Learned potentials relaxed some other structures of this formula and put them higher, and DFT didn't calculate them, so one may still be lower.", "Spins are parallel out to 4.33 Å, and opposed in all of the Mn–Mn pairs at 4.55 Å and in none at 4.77 Å. The spins form (001) layers 4.3 to 4.6 Å apart, two up and two down.", "This is the lowest state found from 13 collinear starts. The list's distances and energies, per Mn, are from rougher runs with fewer k-points, on the structure relaxed from parallel spins. With the two compared states relaxed and with the full k-points, this state lies 15.8 meV per Mn below parallel spins. The list leaves out further states, from +28 up."]}}